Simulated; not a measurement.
{"material": "amorphous Si₇₉Al₂₁ oxynitride with 70% N", "nominal_atomic_percent": {"Al": 8.74, "N": 40.88, "O": 17.52, "Si": 32.87}, "how_its_cells_were_made": "The learned potential PET-MAD-S 1.6 cooled 6 melts of about 100 atoms (starting temperature 3700 to 4300 K) at 81 to 94 K/ps, with its pressure corrected to DFT's, to 45% of their starting temperature, and then to 300 K in a few ps. VASP, in r²SCAN+rVV10 without spin, then relaxed each glass's atoms and volume at 0 K. Springs kept the hot anions from pairing. So fast a quench leaves more disorder than a real glass has, and the composition may really crystallise or unmix.", "cell": "Number 4 of 6. One cell's values scatter about the glass's.", "atoms_in_the_cell": {"Al": 9, "N": 41, "O": 18, "Si": 33}, "structure": {"method": "A learned potential's quench, last relaxed in r²SCAN+rVV10 by our DFT code.", "cubic_cell_side_angstrom": 10.459, "positions_angstrom": {"Al": [[0.96, 9.71, 0.5], [3.86, 10.24, 10.2], [4.47, 4.64, 3.63], [5.65, 9.85, 2.32], [1.26, 5.12, 2.98], [0.5, 2.77, 6.88], [9.47, 9.3, 6.28], [1.4, 7.76, 8.35], [0.33, 6.06, 5.73]], "N": [[7.19, 10.4, 3.18], [10.46, 4.66, 7.03], [0.47, 7.65, 6.61], [8.29, 7.02, 2.35], [1.63, 2.71, 0.81], [9.54, 1.76, 2.1], [6.84, 8.56, 9.2], [5.72, 7.28, 6.92], [9.32, 9.15, 8.22], [6.65, 6.98, 4.22], [5.53, 4.63, 7.77], [5.75, 5.37, 2.21], [5.57, 0.11, 0.48], [9.68, 1.52, 7.38], [5.79, 2.57, 9.58], [8.09, 6.32, 8.02], [8.49, 4.62, 0.94], [8.13, 9.72, 0.87], [1.65, 6.06, 4.46], [10.26, 5.26, 9.41], [9.23, 5.84, 4.79], [5.55, 9.24, 5.0], [2.18, 9.26, 7.56], [0.58, 6.02, 1.51], [7.03, 4.8, 5.86], [0.3, 0.62, 9.83], [7.85, 4.07, 3.25], [4.61, 3.42, 5.11], [4.28, 6.65, 4.14], [4.2, 2.21, 1.5], [8.07, 0.12, 5.88], [7.21, 2.01, 1.43], [2.28, 6.0, 8.44], [6.8, 2.27, 6.94], [2.81, 8.77, 4.93], [3.7, 0.7, 6.13], [1.39, 8.14, 10.16], [3.76, 4.26, 10.04], [7.84, 0.85, 9.19], [1.36, 3.06, 8.54], [2.66, 10.29, 1.05]], "O": [[2.31, 7.81, 2.49], [1.89, 2.74, 5.78], [0.42, 10.03, 5.52], [3.11, 6.37, 0.7], [3.0, 0.92, 9.06], [3.92, 2.78, 7.57], [4.66, 6.98, 9.31], [8.94, 2.92, 5.34], [10.33, 8.97, 1.77], [4.54, 9.56, 8.53], [3.02, 4.39, 2.49], [8.23, 3.65, 8.66], [1.86, 1.42, 3.08], [8.51, 8.52, 4.83], [0.41, 3.65, 3.12], [4.21, 0.19, 3.3], [8.98, 7.29, 10.41], [5.34, 8.21, 2.0]], "Si": [[8.32, 7.06, 4.1], [5.52, 6.9, 2.89], [3.29, 10.45, 7.67], [5.41, 8.08, 8.43], [7.21, 2.35, 8.62], [6.63, 5.81, 7.21], [8.94, 8.28, 1.35], [1.41, 1.9, 9.71], [5.88, 3.61, 6.33], [8.34, 4.38, 4.83], [9.48, 0.41, 8.68], [8.42, 3.14, 1.92], [7.48, 5.37, 2.14], [1.47, 8.95, 6.05], [1.12, 4.74, 8.46], [4.01, 9.99, 4.88], [3.13, 0.93, 2.19], [8.18, 0.65, 1.96], [9.78, 5.66, 0.48], [3.17, 3.53, 1.04], [7.24, 9.78, 4.72], [1.75, 7.19, 1.06], [8.39, 7.86, 8.83], [3.45, 5.94, 9.66], [9.13, 4.92, 8.21], [0.71, 2.31, 2.3], [2.64, 7.32, 3.99], [4.68, 3.58, 8.78], [3.44, 2.47, 6.03], [5.7, 1.89, 0.68], [8.34, 1.69, 6.3], [5.45, 7.53, 5.26], [7.05, 10.05, 10.05]]}}, "density": {"method": "The volume that VASP's r²SCAN+rVV10 gave after the learned potential's quench.", "known_error": "It was 4% from the measured density (root mean square) in 45 oxide glasses and dense films.", "g_per_cm3": 2.95}, "thermal_conductivity": {"method": "Calculated by the harmonic theory of Allen and Feldman, in r²SCAN+rVV10 without spin, by our plane-wave PAW DFT code. That relaxed the cell's atoms again at its volume, to 0.003 eV/Å, and found its force constants by perturbation theory, at 500 eV and Γ. They were interpolated to 4×4×4 wavevectors, with the long-ranged forces of the Born charges. A mode's diffusivity sums its couplings to the others by the heat flux, and we gave that sum's delta function a Gaussian's standard deviation of 1.7 meV, which is four spacings of the lower half of the modes. The modes have Bose–Einstein statistics, and the structure is frozen at every temperature. Anharmonicity, the long free paths of sound waves, any electrons' heat and a film's interfaces are left out.", "known_error": "It usually reads low, and it failed its check on films. For about 55 bulk oxide glasses at room temperature, it gave a median 0.8 of the measured value, and 0.65 to 1.1 for eight in ten. About a quarter of those were measured as diffusivities, which we multiplied by our own heat capacities. For 19 oxide and nitride films the median was 0.8 too, but that range was 0.5 to 1.6, and it predicted the changes between one laboratory's films no better than assuming none. In–Zn and In–Ga–Zn oxides read 0.45 to 0.75, and no oxide of Hf or Zr could be checked. Other temperatures are nearly unchecked, and the cold values can be much lower still, as Si₃N₄'s was at 100 K.", "cautions": ["Some of these results are doubtful; see the notes after them."], "at_300_k_w_per_m_k": 1.33, "along_x_y_and_z_at_300_k_w_per_m_k": [1.35, 1.47, 1.18], "by_temperature_w_per_m_k": {"100 K": 0.493, "150 K": 0.797, "200 K": 1.03, "250 K": 1.2, "300 K": 1.33, "400 K": 1.51, "500 K": 1.61, "600 K": 1.68}, "notes_on_the_results": {"cautions": ["In this cell, halving or doubling the Gaussian changes the value at 100 K by 17%."]}}, "dielectric_response": {"method": "Perturbation theory in r²SCAN+rVV10 by our DFT code, on a shifted 2×2×2 mesh, with the ions' part from the harmonic modes at Γ. One soft mode can dominate that part in a cell.", "known_error": "These weren't themselves checked against measurements. In 356 oxide cells both constants were a median 2% above those of a method in VASP, whose static constant erred by about 25% against measured oxides. That one was 1.6 to 1.8 times too high for five of nine films with much La or Zr, and only 0.4 to 0.6 of the four highest measured constants, those of Nb₂O₅, SrTa₂O₆, LaLuO₃ and a bismuth borate.", "electronic_dielectric_constant": 3.58, "static_dielectric_constant": 7.78, "mean_born_charges_e": {"Al": 2.81, "N": -2.34, "O": -2.01, "Si": 3.23}}, "run_times": ["r²SCAN+rVV10 relaxation, perturbation theory with a field and Allen–Feldman sums in our DFT code (101 atoms): 348 s on 16 vCPUs (AMD EPYC)."]}